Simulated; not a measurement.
{"fragment": "HCOOH", "formula": "CH2O2", "covered_by": "acac*, 3 in the cell, or 1.9 a nm²", "abbreviations": {"acac": "acetylacetonate, C5H7O2"}, "face": "Rh(111)", "about": "Part of a network of reactions for the thermal atomic layer deposition of Rh on itself. The slab was cut from the crystal at rev-vdW-DF2's lattice (a = 3.811 Å), and is 6.6 Å thick, with its lowest 50% of atoms held. In rev-vdW-DF2's tests of this slab with Cl, CO and an adatom, a finer k-mesh than the energies' moved an energy of adsorption by up to 0.01 eV (0.6%), a wider cell (where the site was the same) by 0.04 eV (2.1%), and more held layers by 0.06 eV (3.0%), where the percentages are of those energies' mean size. The clean slab has no moment in rev-vdW-DF2, but r²SCAN+rVV10 has a magnetic state that is 3 meV an atom lower, which isn't used.", "method": "Plane-wave PAW DFT in our DFT code. rev-vdW-DF2 made the structures and vibrations, from starts that learned potentials proposed, and r²SCAN+rVV10, optB88-vdW and RPBE are single points on those structures. optB88-vdW is close kin to rev-vdW-DF2, so their agreement shows little. RPBE has no dispersion, so it binds large fragments too weakly, to the slab and to each other. A star marks what is adsorbed. Energies are electronic, with no zero-point energy unless they say so. PET-MAD ran with D3 dispersion. The slab is Rh100, with its lowest 50 atoms held, in a cell of 1.57 nm² by 25 Å, with a dipole correction. Its k-mesh is 2×2 shifted for structures and 3×3 for energies, which are extrapolated from a Gaussian smearing of 0.2 eV. Each energy had a search for lower electronic states. rev-vdW-DF2's also tested for a magnet, and the other methods have spin only where it found one. In a bond or a structure the slab's atoms are marked (s) and the layer's (l), and z is from the slab's highest atom under the layer alone. Atoms count as bonded within 1.22 times the sum of their covalent radii plus 0.1 Å, and hollows of different stacking aren't told apart. Wavenumbers are with the slab held still, so by the reduced mass the stretch of a bond to one of its atoms is too low, by up to about half where that atom is much the lighter. The layer is held still too, so the stretch of a heavy atom's bond to one of its light atoms can be several times too low. The layer's copies are spectators, and whatever the equation names is added to them. Every structure has that same count, which stay whole on the slab but are arranged anew, and its energy is taken against the layer alone, as its own search arranged it, which needn't be the lowest way. What is added can squeeze the spectators into the rest of a small cell, which can cost more than on a wide face at this coverage. Only a metal atom that is added, bare or in a complex, may bond to spectators, and not if one of its ligands is their like. Any other bond to one counts as another species, and so as another step. Whether such a layer would form, or last at a process's temperature, isn't tested here.", "the_layer_alone_in_rev-vdW-DF2": {"copies_by_their_bonds": {"C to 1 Rh (×3); O to 1 Rh; O to 2 Rh": 3}}, "known_errors": ["Against 9 binding energies of H, O and small molecules on Ru, Rh and Ir, derived from measurements, the mean absolute error was 0.33 eV (29% of the mean size) in rev-vdW-DF2, 0.49 (43%) in r²SCAN+rVV10, 0.33 (29%) in optB88-vdW and 0.29 (25%) in RPBE. In rev-vdW-DF2, all of them were too strong. RPBE's error is mostly that of NH₃ and two alkanes, which it binds too weakly or not at all. In rev-vdW-DF2, 7 differences between them of over 0.2 eV (0.61 on average) were 25% off, and 100% had the right sign. So rev-vdW-DF2 missed our pass mark (0.2 eV and 25%, with differences under 50% off and 85% right in sign). Trends between faces are barely tested. No measured case had a halogen, a precursor or a large ligand, or was on Mo or a compound.", "That check is of clean faces. Among spectators only two values were checked, water's binding among O on Ru and CO's barrier to burning among O on Rh (with 0.44 of a layer, against the measured 0.5), and the mean absolute error was 0.18 eV (20% of the mean size) in rev-vdW-DF2, 0.33 (37%) in r²SCAN+rVV10, 0.18 (21%) in optB88-vdW and 0.27 (30%) in RPBE. These are too few for a pass.", "A lower arrangement may exist. A fragment that is no step's reactant has seldom had such a start.", "Of 161 random states and tops on covered faces, a search twice as long from another seed found one lower by over 0.1 eV for 29 (18%), by 1.12 eV at most, and only a higher one for 25. It found one for 1 of the 2 that had none.", "In 14 random cases with no spin in the narrower cells, VASP's r²SCAN+rVV10 gave the saddles' heights over their two ends within 0.008 eV of this program's on average (1.0% of their mean size), and 0.04 eV at worst."], "search": "The learned potential PET-MAD relaxed 73 starts, and then 32 changes to the lowest. Some were set aside, as it broke up (6 starts); it bonded to a spectator (1 start). Another learned potential relaxed the lowest again. DFT relaxed 4 of the proposed structures.", "reaction": "HCOOH(g) → HCOOH*", "its_energy_eV": {"covered": {"rev-vdW-DF2": -0.8, "r²SCAN+rVV10": -1.01, "optB88-vdW": -0.88, "RPBE": 0.08, "range": "1.09 eV, 157% of their mean size (0.21 eV without RPBE)", "signs": "differ, but only by RPBE's"}}, "in_rev-vdW-DF2": {"bonded": "O to 1 Rh", "bonds_to_the_slab_Å": {"O1–Rh(s)": [2.23]}, "own_bonds_Å": {"O1–C2": 1.24, "C2–H3": 1.11, "C2–O4": 1.3, "O4–H5": 1.05}, "bader_charge_e": -0.01, "bader_charges_e": {"O1": -1.15, "C2": 1.58, "H3": 0.07, "O4": -1.15, "H5": 0.64}, "work_function_eV": {"the_layer_alone": 4.37, "with_it": 4.25}, "wavenumbers_cm-1": "55 98 130 163 221 248 681 951 1037 1239 1352 1388 1591 2316 2945", "to_the_nearest_spectators_Å": ["H5–O(l) 1.46", "O1–H(l) 2.28", "C2–H(l) 3.00"], "structure_Å": "O1 0.00 0.00 2.09; C2 0.14 0.61 3.15; H3 0.78 0.17 3.94; O4 -0.38 1.74 3.51; H5 -1.02 2.17 2.80; Rh(s) -0.37 0.20 -0.10; O(l) -1.94 2.86 1.89; H(l) -2.03 -1.01 2.38; H(l) 2.82 1.75 2.40"}, "notes": ["So that value says nothing of the layer's effect, and isn't given."], "run_times": ["a search for a fragment's layers with the learned potential PET-MAD (226 atoms): 5,466 s on 16 vCPUs (AMD EPYC).", "anneals by molecular dynamics, and relaxations with a learned potential, and not DFT (142 atoms): 129 s on one shared H100.", "relaxations with a learned potential, and not DFT, 2 runs (142 to 147 atoms): 2 s each on one shared H100.", "rev-vdW-DF2 relaxation of a slab in our DFT code, 8 runs (142 to 147 atoms): 173 to 602 s each on 16 vCPUs (AMD EPYC, Intel Xeon).", "a run of our DFT code that needed more memory (142 atoms): 953 s on 16 vCPUs (AMD EPYC).", "rev-vdW-DF2 single point on a slab in our DFT code, with a search for lower electronic states (142 atoms): 484 s on 32 vCPUs (AMD EPYC).", "a search for a fragment's poses with the learned potential PET-MAD (105 atoms): 525 s on 16 vCPUs (AMD EPYC).", "a search for a fragment's poses among spectators with the learned potential PET-MAD (147 atoms): 821 s on 16 vCPUs (AMD EPYC).", "rev-vdW-DF2 single point on a slab in our DFT code, with a search for lower electronic states, 4 runs (142 to 147 atoms): 87 to 1,266 s each on 16 vCPUs (AMD EPYC).", "r²SCAN+rVV10 single point on a slab in our DFT code, with a search for lower electronic states, 2 runs (142 to 147 atoms): 516 to 748 s each on 16 vCPUs (AMD EPYC).", "optB88-vdW single point on a slab in our DFT code, with a search for lower electronic states, 2 runs (142 to 147 atoms): 153 to 270 s each on 16 vCPUs (AMD EPYC, Intel Xeon).", "RPBE single point on a slab in our DFT code, with a search for lower electronic states, 2 runs (142 to 147 atoms): 143 to 179 s each on 16 vCPUs (AMD EPYC, Intel Xeon).", "rev-vdW-DF2 force constants of an adsorbate by finite differences in our DFT code (147 atoms): 2,663 s on 16 vCPUs (AMD EPYC)."]}